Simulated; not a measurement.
{"formula": "Na2YMnSe4", "space_group": "P2/m", "property": "orbital make-up of the electronic states", "method": {"name": "r²SCAN, with Löwdin's projections of the states", "program": "our DFT code", "known_error": "In our tests on 61 crystals, our DFT code and VASP agreed within 0.05 eV on a centre and 1 point on a share nine times in ten, but another choice of orbitals often changes a share by 10 to 60% of itself, and typically moves a centre by 0.1 eV, or by 0.3 for an early metal's d and 0.7 for a metal's p."}, "notes": ["Our DFT code projects the states on free atoms' orbitals, made orthogonal by Löwdin's method, and our own script averages over energy, so counts and shares are approximate.", "A shell's centre is the mean energy of the middle 80% of its filled states, over all its element's atoms, and its marks are the means around their 10% and 90% points. Its count includes its share of the bonds, so a formally empty shell has one too.", "Energies are from the Fermi level, and states are counted down to −12 eV, or −17 for Y 4d and Se 4p. A shell may have gaps between its marks, so its centre is a mean and needn't be a level. Weight in a distant band can pull a mark far out, and the centre too.", "Densities of states are of both spins, and are converged to about 5%, except beside narrow peaks and in dips. Those at the Fermi level are averaged over about 0.1 eV, so beside a steep edge they take in its tail.", "The rest of the states lies in shells that aren't named, such as most elements' outer s, or in no orbital, as between the atoms. Most metals' empty p shells aren't projected on, so their neighbours' counts and shares take in part of that weight.", "The d shell of Y is wide enough to take in part of the neighbours' states, so its weight in the filled states and at the Fermi level can be too high.", "These states are calculated without spin–orbit coupling, which would split Se 4p.", "The remaining notes are on the crystal's structure and ground state.", "Without a U, r²SCAN can turn an insulating sulfide or selenide with moments into a metal, as r²SCAN did GaV₄S₈ in our tests, though most such metals had no gap in HSE06 either.", "r²SCAN can give a metal moments that are too large, or that the real one lacks, and can choose the wrong order."], "structure": {"cell": {"a": 6.832, "b": 4.004, "c": 7.284, "beta": 108.18}, "sites": [["Na", "1a", 0, 0, 0], ["Na", "1e", 0.5, 0.5, 0], ["Y", "1f", 0, 0.5, 0.5], ["Mn", "1g", 0.5, 0, 0.5], ["Se", "2m", 0.2629, 0, 0.7233], ["Se", "2n", 0.2761, 0.5, 0.2818]], "relaxed_in": "r²SCAN", "starting_structure": "a calculated one from the Alexandria database"}, "values": {"filled_shells": {"Y 4d": {"electrons_per_atom": 1.8, "centre_eV": null, "lower_mark_eV": null, "upper_mark_eV": -1.4}, "Mn 3d": {"electrons_per_atom": 5.2, "centre_eV": -3.33, "lower_mark_eV": -4.1, "upper_mark_eV": -1.6}, "Se 4p": {"electrons_per_atom": 4.9, "centre_eV": -2.27, "lower_mark_eV": -3.9, "upper_mark_eV": -0.9}}, "states_at_the_fermi_level_per_eV_per_atom": 0.22, "mean_states_per_eV_per_atom_in_ranges_from_the_fermi_level": {"−1.5 to 0 eV": 0.49, "−0.3 to 0 eV": 0.22, "0 to 0.3 eV": 0.33, "0 to 1.5 eV": 0.083}, "shares_at_the_fermi_level_percent": {"Se 4p": 72, "Mn 3d": 22, "Y 4d": 2, "the rest": 4}, "states_at_the_fermi_level_per_eV_per_atom_of_its_element": {"Y 4d": 0.039, "Mn 3d": 0.39, "Se 4p": 0.32}}, "ground_state": {"method": "r²SCAN", "program": "our DFT code", "energy_above_hull_meV_per_atom": 47, "magnetic_order": "ferromagnetic"}, "notes_on_the_results": {"notes": ["Part of Y 4d lies far down, among the s bands, which pull its lower mark down to −11.8 eV, and can pull its centre too, which comes out at −3.44 eV, so neither is given as a value.", "Within 1.5 eV of the Fermi level the density of states, per eV and atom and averaged over about 0.1 eV, is highest (0.88) at −1.20 eV. Unaveraged, it is under 0.002, as in a gap or a very light band, from about +0.42 to +1.57 eV."]}, "run_times": {"this_property": ["Our DFT code, r²SCAN single point with density of states (8 atoms, 270 k-points, 1,600-point k-mesh for the density of states, spin-polarised): 1.9 min on 16 vCPUs (Intel Xeon)."]}}